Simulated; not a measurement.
{"formula": "Sc3Cu4Zn2", "space_group": "C2/m", "property": "orbital make-up of the electronic states", "method": {"name": "r²SCAN, with Löwdin's projections of the states", "program": "our DFT code", "known_error": "In our tests on 61 crystals, our DFT code and VASP agreed within 0.05 eV on a centre and 1 point on a share nine times in ten, but another choice of orbitals often changes a share by 10 to 60% of itself, and typically moves a centre by 0.1 eV, or by 0.3 for an early metal's d and 0.7 for a metal's p."}, "notes": ["Our DFT code projects the states on free atoms' orbitals, made orthogonal by Löwdin's method, and our own script averages over energy, so counts and shares are approximate.", "A shell's centre is the mean energy of the middle 80% of its filled states, over all its element's atoms, and its marks are the means around their 10% and 90% points. Its count includes its share of the bonds, so a formally empty shell has one too.", "In our tests against measurement (in arXiv:1505.05245 and arXiv:2007.11150), r²SCAN put the d states of Zn and Cd 1.6 to 3.2 eV too high.", "Energies are from the Fermi level, and states are counted down to −12 eV, or −17 for Sc 3d and Zn 3d. A shell may have gaps between its marks, so its centre is a mean and needn't be a level. Weight in a distant band can pull a mark far out, and the centre too.", "Densities of states are of both spins, and are converged to about 5%, except beside narrow peaks and in dips. Those at the Fermi level are averaged over about 0.1 eV, so beside a steep edge they take in its tail.", "The d shell of Sc is wide enough to take in part of the neighbours' states, so its weight in the filled states and at the Fermi level can be too high."], "caution": "Some of these results are doubtful; see the notes after them.", "values": {"filled_shells": {"Sc 3d": {"electrons_per_atom": 2.0, "centre_eV": -1.86, "lower_mark_eV": -4.7, "upper_mark_eV": -0.2}, "Cu 3d": {"electrons_per_atom": 9.7, "centre_eV": -3.25, "lower_mark_eV": -4.0, "upper_mark_eV": -2.5}, "Zn 3d": {"electrons_per_atom": 9.9, "centre_eV": -7.3, "lower_mark_eV": -7.4, "upper_mark_eV": -7.1}}, "states_at_the_fermi_level_per_eV_per_atom": 0.59, "mean_states_per_eV_per_atom_in_ranges_from_the_fermi_level": {"−1.5 to 0 eV": 0.51, "−0.3 to 0 eV": 0.66, "0 to 0.3 eV": 0.56, "0 to 1.5 eV": 0.67}, "shares_at_the_fermi_level_percent": {"Sc 3d": 52, "Cu 3d": 6, "the rest": 42}, "states_at_the_fermi_level_per_eV_per_atom_of_its_element": {"Sc 3d": 0.93, "Cu 3d": 0.077, "Zn 3d": 0.008}}, "structure": {"cell": {"a": 9.688, "b": 4.228, "c": 7.892, "beta": 117.78}, "sites": [["Sc", "2a", 0, 0, 0], ["Sc", "4i", 0.3494, 0, 0.3136], ["Cu", "4i", 0.0688, 0, 0.4023], ["Cu", "4i", 0.2682, 0, 0.934], ["Zn", "4i", 0.3558, 0, 0.6891]], "relaxed_in": "r²SCAN", "starting_structure": "a calculated one from the Alexandria database"}, "ground_state": {"method": "r²SCAN", "program": "our DFT code", "energy_above_hull_meV_per_atom": 35, "magnetic_order": "none"}, "notes_on_the_results": {"notes": ["Within 1.5 eV of the Fermi level the density of states, per eV and atom and averaged over about 0.1 eV, is highest (1.05) at +0.90 eV. It stays above half of that from −0.68 to +1.33 eV. Within 1.5 eV of the Fermi level it is lowest (0.35) at −1.35 eV.", "The rest of the states lies in shells that aren't named, such as most elements' outer s, or in no orbital, as between the atoms. At the Fermi level it is so large that the named shells are a poor description. Most metals' empty p shells aren't projected on, so their neighbours' counts and shares take in part of that weight."]}, "run_times": {"this_property": ["Our DFT code, r²SCAN single point with density of states (9 atoms, 10×10×10 k-mesh, 18×18×18 k-mesh for the density of states): 4.3 min on 16 vCPUs (Intel Xeon)."]}}